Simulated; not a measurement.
{"material": "rutile TiO₂ with 2 Bi for Ti and 1 O vacancy in 8 formula units, in the lowest arrangement found, stress-free", "wanted": "its permittivity, soft modes and gap, as a capacitor's dielectric", "series": ["rutile TiO₂ with 2 M for Ti and 1 O vacancy in 8 formula units, in the lowest arrangement found, stress-free: M changes", "rutile TiO₂ with n times 2 Bi for Ti and 1 O vacancy, in the lowest arrangement found, stress-free: the share changes"], "method": "Plane-wave PAW DFT in VASP 6.6.1 (a patched build, r10 and r13), at 0 K and without spin, in a neutral periodic cell, Ti₆Bi₂O₁₅. It has a cutoff of 600 eV, mostly the GW potentials, a correction for Pulay stress, and 16 k-points, moved a quarter of a step off Γ. The learned potential PET-MAD relaxed all 16 distinct arrangements of the added and missing atoms. It then searched for distortions from 190 shaken starts, and PBEsol relaxed its lowest 2 minima and went on from the lowest. The arrangements had two searches, of which the second and longer favoured symmetric ones, and replaced the first only if PBEsol put it 3 meV per formula unit lower. As the cell repeats, its added Bi atoms form endless rows of sites under 4.7 Å apart. Each functional relaxed the atoms and the lattice itself, and went on downhill wherever a vibration at Γ was unstable, alone or with a strain, whose stiffness was taken from the learned potential. So only distortions with this cell's period were tried. Force constants are by central differences: along all 66 directions in PBEsol, and along the soft and polar ones (12 in r²SCAN+rVV10 and 14 in the LDA) in the others, with PBEsol's between the rest. Optical permittivities and Born charges are by perturbation theory, which VASP doesn't have for meta-GGAs. So each permittivity that is labelled r²SCAN+rVV10 has that functional's structure and forces, but PBEsol's optical part and Born charges on that structure. For fields of 1 MV/cm, the atoms are relaxed at fixed strain under the field's forces on their zero-field Born charges, with the symmetry that the field leaves. Gaps are on a finer mesh through Γ. A hybrid's is for the r²SCAN+rVV10 structure, as PBEsol's gap there plus the hybrid's change from it on a coarse mesh. The dielectric-dependent hybrid is PBE0 with its share of exact exchange set to 1 over PBEsol's mean optical permittivity there.", "definitions": "Permittivities are relative and at fixed strain, for one domain with classical ions at 0 K, and have no part from moving walls, hopping defects or carriers. a, b and c are the conventional axes of the ideal rutile structure, as this cell deforms them. Where it shears them, values along a, b and c are along the three perpendicular directions that lie nearest to them. A mean is a third of the trace. A numerical range is for every force constant being 0.1 eV/Å² stiffer or softer, and a permittivity is given as over a value where a direction that carries a dipole is too flat to resolve. The permittivity between two fields is the change in electric displacement over the change in field, each applied to the relaxed cell. An axis's soft mode is the lowest transverse vibration that gives at least a tenth of the ions' permittivity along it, or else the one that gives most. Where several give about a tenth, a slight change in the forces can change which that is. A negative frequency is an imaginary one. A polar distortion is one that allows a polarisation which the ions on their ideal sites wouldn't, and may be only a dopant's off-centring. Shifts are from the nearest ideal sites, less the anions' mean shift. Their polarisation has no part from the electrons, and includes that of the atoms that move around a dopant or vacancy, which isn't ferroelectricity. Space groups hold within 0.012 Å, and coordinations are Hoppe's effective ones. A cell's framework is the bonds of the cations on Ti's sites, up to 1.3 times each one's mean length. The cell counts as its phase while it keeps most of the ideal framework's bonds, gains few others, and keeps roughly its shape, so it may be tilted, distorted, or rebuilt around a dopant.", "known_errors": ["Against measurements, where the first method is judged by marks that were set beforehand. In these checks alone, a cell with any polar distortion counts as having a 1/ε of 0, since none of the measured crystals is ferroelectric.", "1/ε of rutile, anatase, SnO₂ and GeO₂ at room temperature, in r²SCAN+rVV10, PBEsol and the LDA: 7 values are off by a mean 27%, 31% and 21%, or with signs −23%, −31% and −19% (mark 20%). That misses.", "1/ε of rutile, titanates and BaZrO₃ under 50 K, in r²SCAN+rVV10, PBEsol and the LDA: 6 values are off by a mean 32%, 49% and 31%, or with signs −27%, −49% and −2.7% (mark 20%). That misses.", "1/ε between undoped oxides or their axes, in r²SCAN+rVV10, PBEsol and the LDA: 20 changes are off by 23%, 24% and 26% of their mean size (mark 50%); the sign is right in 20, 20 and 20 of 20 (mark 80%). That passes. Scored again afterwards, with each polar cell's own permittivity: 20 changes are off by 24%, 26% and 26% of their mean size; the sign is right in 20, 19 and 20 of 20.", "1/ε with doping or alloying, in rutile, perovskites and MgO, where Al in rutile has only a sign, in r²SCAN+rVV10, PBEsol and the LDA: 7 changes are off by 132%, 122% and 136% of their mean size (mark 50%); the sign is right in 8, 5 and 7 of 10 (mark 80%). That misses. Scored again afterwards, with each polar cell's own permittivity: 7 changes are off by 62%, 72% and 63% of their mean size; the sign is right in 8, 6 and 7 of 10.", "SrTiO₃'s permittivity between ±1 MV/cm at room temperature, from a fit that is probably extrapolated, and which of two directions in rutile a field lowers more, in r²SCAN+rVV10, PBEsol and the LDA: 1 value is off by 39%, 54% and 17%, or with signs 39%, 54% and 17% (mark 30%); the sign is right in 1, 1 and 1 of 1 (mark 100%). That misses.", "Undoped oxides' soft modes at room temperature, in r²SCAN+rVV10, PBEsol and the LDA: 11 values are off by a mean 17%, 27% and 15%, or with signs −14%, −27% and −9% (mark 15%). That misses.", "Undoped oxides' lattice constants at room temperature, in r²SCAN+rVV10, PBEsol and the LDA: 12 values are off by a mean 0.2%, 0.3% and 1.2%, or with signs −0.2%, −0.3% and −1.2% (mark 0.5%). That passes.", "Undoped oxides' optical permittivity, which for the first method is PBEsol's on its structure, in r²SCAN+rVV10, PBEsol and the LDA: 7 values are off by a mean 15%, 16% and 15%, or with signs 15%, 16% and 15% (mark 10%). That misses.", "Undoped oxides' gaps, mostly optical ones, in HSE06, the dielectric-dependent hybrid, r²SCAN+rVV10, PBEsol and the LDA: 18 values are off by a mean 8%, 6%, 29%, 42% and 40%, or with signs −2.6%, 3.0%, −29%, −42% and −40% (mark 10%); 11 changes are off by 38%, 20%, 38%, 48% and 43% of their mean size (mark 50%); the sign is right in 10, 11, 10, 9 and 10 of 11 (mark 80%). That passes.", "Undoped rutile TiO₂ is much too soft here. Its permittivity in r²SCAN+rVV10 is about 270 along a and 440 along c, against a measured 90 and 167 at room temperature, and 115 and 251 at 4 K (Samara and Peercy). So it probably turns polar too readily with strain or dopants. In PBEsol even the stress-free crystal distorts, by its vibration at (½, ½, ¼), which the real one doesn't.", "A ferroelectric cell's permittivity is that of one frozen domain. So a dopant or strain that makes it more polar can lower it here, and yet raise it at room temperature, by bringing the Curie point nearer. No such permittivity has a check against measurements.", "A finer k-mesh moved a soft mode's force constant by up to 0.1 eV/Å² in rutile, anatase and SrTiO₃, which is about 3% of a permittivity of 100, and 30% of one of 1,000. Equivalent axes can differ by as much. Four cases were repeated whole on finer meshes, which moved their gaps by under 1%.", "In the first 63 repeats in Quantum ESPRESSO, with other potentials, PBEsol's 1/ε differed by a median 3%. Soft crystals differed more: KTaO₃'s permittivity was about 330 here and 2,500 there, and BaO's 109 and 75.", "A doped cell is one arrangement, and not an average over them. So the arrangement, and the cell's shape, can decide the sign of a change, and of a trend with the share.", "The learned potential slightly favours polar forms. Of the first 135 cells that were searched again from another seed, two ended lower, by 1 and 4 meV per formula unit. "], "doubts": ["Some of these results are doubtful; see the notes after them."], "static_permittivity_along_a_b_c": {"r²SCAN+rVV10": [32.1, 32.1, 39.9], "PBEsol": [31.7, 31.7, 39.5], "LDA": [31.5, 31.5, 39.5]}, "mean_static_permittivity": {"r²SCAN+rVV10": 34.7, "PBEsol": 34.3, "LDA": 34.2}, "principal_static_permittivities": {"r²SCAN+rVV10": [20.6, 40.0, 43.5], "PBEsol": [19.9, 39.6, 43.5], "LDA": [21.2, 39.7, 41.7]}, "optical_permittivity_along_a_b_c": {"PBEsol on the r²SCAN+rVV10 structure": [6.13, 6.13, 7.26], "PBEsol": [6.0, 6.0, 7.16], "LDA": [6.24, 6.24, 7.42]}, "along c (the most polarisable axis in PBEsol)": {"static_permittivity's_numerical_range": {"r²SCAN+rVV10": [39.2, 40.6], "PBEsol": [38.8, 40.3], "LDA": [38.9, 40.2]}, "permittivity_between_fields_of_±1_MV_per_cm": {"r²SCAN+rVV10": 39.8, "PBEsol": 39.4, "LDA": 39.5}, "polarisation_gained_in_each_field_uC_per_cm2": {"r²SCAN+rVV10": [3.43, 3.45], "PBEsol": [3.38, 3.43], "LDA": [3.39, 3.42]}, "energy_stored_in_each_field_J_per_cm3": {"r²SCAN+rVV10": [1.71, 1.72], "PBEsol": [1.68, 1.72], "LDA": [1.69, 1.71]}}, "soft_mode_along_a_b_c_per_cm": {"r²SCAN+rVV10": [230, 230, 131], "PBEsol": [220, 220, 123], "LDA": [233, 233, 132]}, "its_share_of_the_ions'_permittivity": {"r²SCAN+rVV10": [0.28, 0.28, 0.22], "PBEsol": [0.2, 0.2, 0.18], "LDA": [0.28, 0.28, 0.19]}, "the_cell's_lowest_and_highest_optical_vibration_per_cm": {"PBEsol": [48, 819]}, "gap_eV": {"r²SCAN+rVV10": 2.33, "PBEsol": 2.16, "LDA": 1.95, "HSE06": 3.26, "dielectric-dependent hybrid": 3.25}, "dielectric-dependent_hybrid's_share_of_exact_exchange": 0.154, "space_group": {"r²SCAN+rVV10": "Cm, whose arrangement is itself polar", "PBEsol": "Cm, whose arrangement is itself polar", "LDA": "Cm, whose arrangement is itself polar"}, "a_b_c_A": {"r²SCAN+rVV10": [4.808, 4.808, 3.056], "PBEsol": [4.845, 4.845, 3.046], "LDA": [4.758, 4.758, 3.024]}, "angles_deg": {"r²SCAN+rVV10": [88.7, 91.3, 94.8], "PBEsol": [88.8, 91.2, 95.5], "LDA": [88.7, 91.3, 94.4]}, "volume_per_formula_unit_A3": {"r²SCAN+rVV10": 35.18, "PBEsol": 35.58, "LDA": 34.11}, "mean_polar_shift_of_Ti_along_a_b_c_A": {"r²SCAN+rVV10": [-0.112, 0.112, 0.1], "PBEsol": [-0.119, 0.119, 0.102], "LDA": [-0.104, 0.104, 0.097]}, "polarisation_of_the_ions'_shifts_by_formal_charges_uC_per_cm2": {"r²SCAN+rVV10": 17.1, "PBEsol": 18.4, "LDA": 16.7}, "what_explains_them_in_r²SCAN+rVV10": {"by_element": {"Ti": {"mean_bond_A": 1.912, "shortest_bond_A": 1.752, "coordination": 4.9, "largest_shift_A": 0.45, "mean_PBEsol_born_charge_along_a_b_c_e": [5.06, 5.06, 6.37]}, "Bi": {"mean_bond_A": 2.264, "shortest_bond_A": 2.172, "coordination": 5.2, "largest_shift_A": 0.6, "mean_PBEsol_born_charge_along_a_b_c_e": [4.83, 4.83, 5.05]}, "O": {"largest_shift_A": 0.43, "mean_PBEsol_born_charge_along_a_b_c_e": [-2.67, -2.67, -3.22]}}, "framework's_bonds": {"ideal": 45, "lost": 2, "new": 0}, "cations_on_the_sites_beside_each_anion_vacancy": ["Bi Ti Ti"], "valence_edge": {"over_the_mean_potential_at_the_oxygen_cores_eV": 123.11, "elements'_shares": {"O": 0.67, "Bi": 0.22, "Ti": 0.11}}, "conduction_edge": {"over_the_mean_potential_at_the_oxygen_cores_eV": 125.44, "elements'_shares": {"Ti": 0.91, "O": 0.06}}}, "changes": {"from": "rutile TiO₂, stress-free", "1000 over the mean static permittivity": {"r²SCAN+rVV10": 25.7, "PBEsol": 27.0, "LDA": 25.1, "methods_agree_on_the_sign": "yes"}, "the permittivity between fields of ±1 MV/cm along the most polarisable axis": {"r²SCAN+rVV10": -264.2, "PBEsol": -375.6, "LDA": -232.5, "methods_agree_on_the_sign": "yes"}, "the gap, in eV": {"r²SCAN+rVV10": 0.12, "PBEsol": 0.29, "LDA": 0.11, "HSE06": -0.14, "dielectric-dependent hybrid": 0.25, "methods_agree_on_the_sign": "no"}}, "r²SCAN+rVV10_structure": {"cell_A": [[4.604, 4.603, 0.0], [5.003, -5.004, -0.11], [-4.734, 0.13, -6.055]], "fractional_positions": {"Ti": "0.3806 0.8170 0.7612; 0.1351 0.5853 0.2701; 0.2324 0.1979 0.4648; 0.6154 0.1659 0.2308; 0.9946 0.0002 0.9892; 0.4843 0.4463 0.9686", "Bi": "0.8778 0.4162 0.7556; 0.7418 0.8258 0.4835", "O": "0.3698 0.1827 0.7397; 0.3801 0.5566 0.7603; 0.0776 0.7434 0.5167; 0.4391 0.7434 0.5167; 0.1287 0.3198 0.2573; 0.1181 0.9365 0.2363; 0.2529 0.5411 0.0624; 0.8983 0.1192 0.7967; 0.8728 0.7388 0.7456; 0.5270 0.2052 0.4528; 0.9257 0.2052 0.4528; 0.6174 0.4153 0.2348; 0.3074 0.9885 0.9960; 0.6886 0.9885 0.9960; 0.8095 0.5411 0.0624"}}, "notes_on_the_results": {"doubts": ["In r²SCAN+rVV10, PBEsol and the LDA the cell is polar, so its permittivity may be a frozen ferroelectric's, and far from that at room temperature."]}, "run_times": ["a search with the learned potential PET-MAD, 4 runs (23 atoms): 125 to 163 s each on 16 vCPUs (AMD EPYC, Intel Xeon).", "a search with the learned potential PET-MAD, 4 runs (23 atoms): 127 to 214 s each on 32 vCPUs (AMD EPYC, Intel Xeon).", "PBEsol relaxation in VASP, 20 runs (23 atoms): 66 to 522 s each on 16 vCPUs (AMD EPYC, Intel Xeon).", "PBEsol forces on displaced atoms in VASP, 9 runs (23 atoms): 1,398 to 2,149 s each on 16 vCPUs (AMD EPYC).", "r²SCAN+rVV10 relaxation in VASP, 9 runs (23 atoms): 362 to 1,762 s each on 16 vCPUs (AMD EPYC, Intel Xeon).", "PBEsol permittivity and Born charges by perturbation theory in VASP, 3 runs (23 atoms): 914 to 1,907 s each on 16 vCPUs (AMD EPYC).", "r²SCAN+rVV10 forces on displaced atoms in VASP, 10 runs (23 atoms): 572 to 1,530 s each on 16 vCPUs (AMD EPYC, Intel Xeon).", "LDA relaxation in VASP, 7 runs (23 atoms): 96 to 592 s each on 16 vCPUs (AMD EPYC, Intel Xeon).", "LDA forces on displaced atoms in VASP, 6 runs (23 atoms): 283 to 948 s each on 16 vCPUs (AMD EPYC).", "r²SCAN+rVV10 relaxation under constant forces in VASP, 2 runs (23 atoms): 1,521 to 1,543 s each on 16 vCPUs (AMD EPYC).", "r²SCAN+rVV10 levels on a fine mesh in VASP (23 atoms): 530 s on 16 vCPUs (AMD EPYC).", "PBEsol relaxation under constant forces in VASP, 2 runs (23 atoms): 312 to 382 s each on 16 vCPUs (AMD EPYC).", "PBEsol levels on a fine mesh in VASP, 6 runs (23 atoms): 182 to 423 s each on 16 vCPUs (AMD EPYC, Intel Xeon).", "LDA permittivity and Born charges by perturbation theory in VASP (23 atoms): 2,146 s on 16 vCPUs (Intel Xeon).", "LDA relaxation under constant forces in VASP, 2 runs (23 atoms): 185 to 186 s each on 16 vCPUs (Intel Xeon).", "LDA levels on a fine mesh in VASP (23 atoms): 310 s on 16 vCPUs (AMD EPYC).", "HSE06 single point in VASP, 5 runs (23 atoms): 491 to 813 s each on 32 vCPUs (AMD EPYC, Intel Xeon).", "dielectric-dependent hybrid single point in VASP (23 atoms): 502 s on 32 vCPUs (AMD EPYC).", "a relaxation with the learned potential PET-MAD, 2 runs (23 atoms): 53 to 55 s each on 8 vCPUs (AMD EPYC)."]}